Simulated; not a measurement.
{"guest": "Ga", "face": "IrSi(011)", "about": "Ga in place of Ir, from the face inwards. That bears on whether it gathers at the face of a growing film of IrSi, or is buried in it. The face was cut from the crystal with a = 5.56, b = 3.29, c = 6.27 Å, with Si outermost.", "method": "Plane-wave PAW DFT in VASP 6.6.1, with its usual datasets at 450 eV. rev-vdW-DF2 made the structures, from the proposals of the learned potential PET-MAD. RPBE, BEEF-vdW and r²SCAN+rVV10 are single points on those, with all lengths scaled to each one's own lattice. The face is an ideal one, in a small cell with no other defect, and energies are electronic unless they say otherwise. The slab is Ir32Si32, 10.3 Å thick with its lowest 20 atoms held, in a cell of 0.79 nm² by 24.1 Å. Its k-mesh is 3×3 for structures and 4×4 shifted for energies, which are extrapolated from a Gaussian smearing of 0.2 eV, and have a dipole correction. The slab's runs have no spin, and each state was tested for a magnet from one start in rev-vdW-DF2. Against rev-vdW-DF2's, lengths are +0.6% in RPBE, +0.3% in BEEF-vdW, -0.5% in r²SCAN+rVV10. The guest is counted from GaH3 less 3/2 H2, in the gas, and the atom that it replaces from solid Ir, which needn't be in equilibrium with this compound.", "search": "One Ir atom was replaced in each of 3 of its planes. At each site, PET-MAD relaxed 32 starts up to 1.5 Å off the site, and DFT the lowest one or two that stayed within 2.4 Å of it and left the other atoms on theirs. Any structure in which whole planes of the film had slid was set aside, even if lower, since these values are for the unfaulted film. The guest may be lower between the atoms, on top of the face, or where a neighbour has filled the site, none of which is sought here, and nor is any barrier.", "known_errors": ["Our check against measurements, mostly quoted ones, had only lone atoms in pure metals, with no halogen and only two on a lattice site. It added the interstitials' zero-point energies. For the deepest H's energy against the enthalpy of solution in the bulk, in 14 cases (H), rev-vdW-DF2 was off by a mean 0.11 eV (24% of their mean size), and by 21% in the changes between them, which met our mark. The first figure is 42% in RPBE, 52% in BEEF-vdW and 23% in r²SCAN+rVV10. For the face's state against the deepest, beside the enthalpy of segregation, in 15 cases (C, S, Si and H), rev-vdW-DF2 was off by a mean 0.29 eV (23% of their mean size), and by 56% in the changes between them, which missed our mark. The first figure is 25% in RPBE, 25% in BEEF-vdW and 30% in r²SCAN+rVV10. Those on a lattice site were off by 0.70 eV (50%) and 0.75 eV (79%), against measurements that we had marked beforehand as weak.", "In random samples, the differences between a case's states and tops moved by a mean 0.01 eV (1% of their mean size) and at most 0.10 eV, in 174 cases, with two more k-points each way in rev-vdW-DF2. Lone atoms' formation energies then moved by a mean 0.01 eV (1% of their mean size) and at most 0.14 eV, in 171 cases. The Bader charges' grid wasn't tested.", "Our DFT code, a second code with its own datasets, differed on the energies between states and tops by a mean 0.02 eV (1% of their mean size) and at most 0.14 eV, in 122 cases, and in r²SCAN+rVV10 by a mean 0.02 eV (1% of their mean size) and at most 0.15 eV, in 122 cases. It didn't repeat the formation energies.", "On lattice sites, a larger slab moved those differences in rev-vdW-DF2 by a mean 0.11 eV (13% of their mean size) and at most 0.53 eV, in 18 cases, and the formation energies by a mean 0.09 eV (5% of their mean size) and at most 0.59 eV, in 20 cases.", "Between the atoms, a larger slab moved those differences in rev-vdW-DF2 by a mean 0.08 eV (4% of their mean size) and at most 0.37 eV, in 9 cases, and the formation energies by a mean 0.05 eV (4% of their mean size) and at most 0.20 eV, in 9 cases.", "With three times the starts, on the same potential, 1 of 119 states and 1 of 15 tops were new or over 0.05 eV lower."], "sites": [{"site_under_the_outermost_atoms_Å": 0.6, "the_guest_lies": "beside or over the vacancy, rather than in it", "formation_energy_eV": {"rev-vdW-DF2": -1.14, "RPBE": -0.59, "BEEF-vdW": -0.79, "r²SCAN+rVV10": -0.88, "range": "0.55 eV, 65% of their mean size", "signs": "agree"}, "energy_over_that_at_3.5_Å_eV": {"rev-vdW-DF2": -0.68, "RPBE": -0.52, "BEEF-vdW": -0.67, "r²SCAN+rVV10": -0.4, "range": "0.28 eV, 49% of their mean size", "signs": "agree"}, "in_rev-vdW-DF2": {"move_off_the_site_Å": 2.05, "height_over_the_clean_face's_outermost_atoms_Å": 1.01, "nearest_neighbours_Å": {"Ir": [2.44], "Si": [2.54, 2.93]}, "bader_charge_e": 0.41, "largest_move_of_a_film_atom_Å": 0.25, "it_and_its_neighbours_Å": "Ga 0.00 0.00 1.01; Ir 0.86 1.55 -0.66; Si -0.35 -2.35 0.12; Si 1.15 -0.64 -1.61"}}, {"site_under_the_outermost_atoms_Å": 0.8, "the_guest_lies": "beside or over the vacancy, rather than in it", "formation_energy_eV": {"rev-vdW-DF2": -1.08, "RPBE": -0.54, "BEEF-vdW": -0.71, "r²SCAN+rVV10": -0.89, "range": "0.54 eV, 67% of their mean size", "signs": "agree"}, "energy_over_that_at_3.5_Å_eV": {"rev-vdW-DF2": -0.62, "RPBE": -0.46, "BEEF-vdW": -0.6, "r²SCAN+rVV10": -0.4, "range": "0.22 eV, 42% of their mean size", "signs": "agree"}, "in_rev-vdW-DF2": {"move_off_the_site_Å": 1.51, "height_over_the_clean_face's_outermost_atoms_Å": 0.51, "nearest_neighbours_Å": {"Ir": [2.56, 2.83], "Si": [2.71, 2.75, 2.82]}, "bader_charge_e": 0.39, "largest_move_of_a_film_atom_Å": 0.23, "it_and_its_neighbours_Å": "Ga 0.00 0.00 0.51; Ir 0.67 2.22 -0.58; Si -0.52 -2.61 0.03; Si 1.73 0.22 -1.61; Si -2.80 0.20 0.22; Ir 1.73 -1.98 -0.53"}}, {"site_under_the_outermost_atoms_Å": 3.5, "the_guest_lies": "in the site", "formation_energy_eV": {"rev-vdW-DF2": -0.46, "RPBE": -0.07, "BEEF-vdW": -0.11, "r²SCAN+rVV10": -0.49, "range": "0.42 eV, 149% of their mean size", "signs": "agree"}, "in_rev-vdW-DF2": {"move_off_the_site_Å": 0.24, "height_over_the_clean_face's_outermost_atoms_Å": -3.28, "nearest_neighbours_Å": {"Si": [2.51, 2.58, 2.66, 2.68, 2.76, 2.85], "Ir": [2.64, 2.66, 2.72, 2.83]}, "bader_charge_e": 0.52, "largest_move_of_a_film_atom_Å": 0.41, "it_and_its_neighbours_Å": "Ga 0.00 0.00 -3.28; Si 0.17 2.39 -2.53; Si -2.20 -0.52 -4.52; Ir -1.02 -2.42 -3.59; Ir -0.77 0.77 -0.86; Si -0.76 -1.61 -1.31; Si 1.16 0.59 -5.63; Ir -2.08 1.74 -3.52; Si 2.58 -0.49 -2.44; Ir 2.23 1.70 -3.63; Si 1.24 -2.24 -4.52"}}], "doubts": ["Some of these results are doubtful; see the notes after them."], "notes_on_the_results": {"doubts": ["The state at 3.5 Å has a whole plane of the film shifted sideways by 0.3 Å, so its energy may depend on the slab's size."]}, "run_times": ["rev-vdW-DF2 single points on a crystal at several volumes in VASP, 2 runs (1 to 8 atoms): 359 to 931 s each on 16 vCPUs (AMD EPYC).", "RPBE single points on a crystal at several volumes in VASP, 2 runs (1 to 8 atoms): 35 to 225 s each on 16 vCPUs (AMD EPYC).", "BEEF-vdW single points on a crystal at several volumes in VASP, 2 runs (1 to 8 atoms): 226 to 875 s each on 16 vCPUs (AMD EPYC, Intel Xeon).", "r²SCAN+rVV10 single points on a crystal at several volumes in VASP, 2 runs (1 to 8 atoms): 80 to 589 s each on 16 vCPUs (AMD EPYC).", "a search with the learned potential PET-MAD, 4 runs (64 atoms): 78 to 151 s each on 16 vCPUs (AMD EPYC).", "rev-vdW-DF2 relaxation of a slab in VASP, with the learned potential PET-MAD choosing the steps, 8 runs (64 atoms): 711 to 1,583 s each on 16 vCPUs (AMD EPYC, Intel Xeon).", "rev-vdW-DF2 single point on a slab in VASP, with Bader's charges by critic2, 5 runs (64 atoms): 418 to 696 s each on 16 vCPUs (AMD EPYC).", "RPBE, BEEF-vdW and r²SCAN+rVV10 single points on a slab in VASP, 4 runs (64 atoms): 2,165 to 3,335 s each on 16 vCPUs (AMD EPYC).", "rev-vdW-DF2 test for spin in VASP, 4 runs (64 atoms): 1,198 to 1,942 s each on 16 vCPUs (AMD EPYC, Intel Xeon).", "rev-vdW-DF2 relaxation of a molecule, and its single points in four functionals, in VASP, 2 runs (2 to 4 atoms): 132 to 321 s each on 16 vCPUs (AMD EPYC)."]}